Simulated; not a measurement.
{"formula": "Ba3SmRhO6", "space_group": "R-3c", "property": "band gap", "method": {"name": "HSE06, without phonons or spin–orbit coupling", "program": "our DFT code", "known_error": "In our tests on 13 compounds of Ru, Rh or Os without moments, to which it gave under 2.3 eV, HSE06's gap was always wider than the measured one, by 0.35 eV on average."}, "notes": ["If this gap lies between the filled and the empty d levels of Rh, excitations within that shell can absorb light far below it.", "HSE06's band edges were sought on its k-mesh, at points where the ground state's bands lie at or near their edges, and where its own levels pointed to a narrower gap. So a place that symmetry doesn't fix is usually taken from those bands, and is only rough.", "Real 4f levels can lie within the gap, and absorb light below it.", "Coordinates of k are in the reciprocal axes of the conventional cell.", "The remaining notes are on the crystal's structure and ground state.", "Sm is calculated as trivalent, with its 4f electrons held in the core, so their moment and levels are left out. Its PAW file is pslibrary's, regenerated with an added f projector that was set by agreement with VASP.", "Sm's empty 4f level may really lie below the conduction band, and narrow the gap."], "structure": {"cell": {"a": 10.331, "c": 11.695}, "sites": [["Ba", "18e", 0.3678, 0, 0.25], ["Sm", "6a", 0, 0, 0.25], ["Rh", "6b", 0, 0, 0], ["O", "36f", 0.0187, 0.1706, 0.3894]], "relaxed_in": "r²SCAN", "starting_structure": "a guess, made by putting other elements into another crystal's structure, and relaxing or resizing it with learned potentials"}, "values": {"band_gap_eV": 3.7, "gap_type": "indirect", "valence_top_at": "Γ", "conduction_bottom_at": "near k = (0.25, 0.25, 0)", "least_direct_gap_eV": 3.79, "least_direct_gap_at": "near k = (0.25, 0.25, 0)"}, "ground_state": {"method": "r²SCAN", "program": "our DFT code", "energy_above_hull_meV_per_atom": 0, "band_gap_eV": 2.39, "magnetic_order_without_4f_moments": "none"}, "run_times": {"this_property": ["Our DFT code, HSE06 single point with band energies (22 atoms, 32 k-points, bands at 2 k-points): 2.3 min on 16 vCPUs (Intel Xeon)."]}}